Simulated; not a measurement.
{"formula": "CsAg2I2Br", "space_group": "P2_1/m", "property": "orbital make-up of the electronic states", "method": {"name": "r²SCAN+rVV10, with Löwdin's projections of the states", "program": "our DFT code", "known_error": "In our tests on 61 crystals, our DFT code and VASP agreed within 0.05 eV on a centre and 1 point on a share nine times in ten, but another choice of orbitals often changes a share by 10 to 60% of itself, and typically moves a centre by 0.1 eV, or by 0.3 for an early metal's d and 0.7 for a metal's p."}, "notes": ["Our DFT code projects the states on free atoms' orbitals, made orthogonal by Löwdin's method, and our own script averages over energy, so counts and shares are approximate.", "A shell's centre is the mean energy of the middle 80% of its filled states, over all its element's atoms, and its marks are the means around their 10% and 90% points. Its count includes its share of the bonds, so a formally empty shell has one too.", "Energies are from the valence-band top, and states are counted down to −12 eV, or −17 for Cs 5p, I 5p and Br 4p. A shell may have gaps between its marks, so its centre is a mean and needn't be a level. Weight in a distant band can pull a mark far out, and the centre too.", "The shares of the highest filled and the lowest empty state are means over any states that are degenerate with them. Those within 0.3 eV can differ, since a flatter band nearby can outweigh that state.", "The empty d shell of Cs isn't projected on, so the other atoms' shares take in part of that weight.", "These states are calculated without spin–orbit coupling, which would split Br 4p, Cs 5p and I 5p.", "The remaining notes are on the crystal's structure and ground state.", "r²SCAN+rVV10 puts Cu's and Ag's filled d levels too high, so such a compound's gap is typically 1 to 2 eV too narrow, and can close.", "With spin–orbit coupling a gap in r²SCAN+rVV10 is usually too narrow, so it needn't be nearer the real one than the gap without."], "caution": "Some of these results are doubtful; see the notes after them.", "structure": {"cell": {"a": 8.124, "b": 6.196, "c": 8.832, "beta": 106.68}, "sites": [["Cs", "2e", 0.1272, 0.25, 0.3296], ["Ag", "4f", 0.3975, 0.5015, 0.8371], ["I", "2e", 0.6294, 0.25, 0.4339], ["I", "2e", 0.7087, 0.25, 0.9203], ["Br", "2e", 0.1087, 0.25, 0.75]], "relaxed_in": "r²SCAN+rVV10", "starting_structure": "a calculated one, made by putting other elements into a structure from the Materials Project or the Crystallography Open Database and relaxing it with the learned potential PET-OMat"}, "values": {"filled_shells": {"Cs 5p": {"electrons_per_atom": 6.0, "centre_eV": -7.58, "lower_mark_eV": -7.6, "upper_mark_eV": -7.5}, "Ag 4d": {"electrons_per_atom": 9.9, "centre_eV": -2.99, "lower_mark_eV": -4.0, "upper_mark_eV": -1.1}, "I 5p": {"electrons_per_atom": 5.5, "centre_eV": -1.86, "lower_mark_eV": -4.0, "upper_mark_eV": -0.3}, "Br 4p": {"electrons_per_atom": 5.7, "centre_eV": -1.88, "lower_mark_eV": -3.6, "upper_mark_eV": -0.5}}, "shares_within_0.3_eV_of_the_valence_band_top_percent": {"I 5p": 63, "Ag 4d": 21, "Br 4p": 14, "the rest": 2}, "shares_within_0.3_eV_of_the_conduction_band_bottom_percent": {"I 5p": 22, "Br 4p": 3, "Ag 4d": 1, "the rest": 74}, "shares_of_the_highest_filled_state_percent": {"I 5p": 71, "Ag 4d": 21, "Br 4p": 6, "the rest": 2}, "shares_of_the_lowest_empty_state_percent": {"I 5p": 19, "Br 4p": 2, "Ag 4d": 1, "the rest": 78}}, "ground_state": {"method": "r²SCAN+rVV10", "program": "our DFT code", "energy_above_hull_meV_per_atom": 7, "magnetic_order": "none"}, "notes_on_the_results": {"notes": ["The highest energy at which Cs 5p holds most of the states is −7.49 eV, and the next band begins 2.95 eV above that.", "The rest of the states lies in shells that aren't named, such as most elements' outer s, or in no orbital, as between the atoms. At the conduction-band bottom it is so large that the named shells are a poor description. Most metals' empty p shells aren't projected on, so their neighbours' counts and shares take in part of that weight."]}, "run_times": {"this_property": ["Our DFT code, r²SCAN+rVV10 single point with density of states (12 atoms, 48 k-points, 441-point k-mesh for the density of states): 50 s on 16 vCPUs (Intel Xeon)."]}}